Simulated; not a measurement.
{"formula": "C12H11NO6", "space_group": "P-1", "property": "electric field gradients and quadrupole couplings", "method": {"name": "r²SCAN+rVV10", "program": "dft", "known_error": "In our tests on 74 crystals, 83 quadrupole couplings of various elements lay typically 10% from the measured ones, and within 25% four times in five, though small ones can be far off."}, "notes": ["The gradients are for atoms at rest. Vzz is the tensor's principal value of largest size. A coupling is the size of eQVzz/h, for the isotope's tabulated quadrupole moment Q (Stone, IAEA, INDC(NDS)-0833, 2021). A site's number counts its element's sites in the structure's order.", "Our tests had no ²H, and no ¹⁴N in a molecule. Where water or a CH₃, NH₃ or NH₄ group turns, a measured coupling is an average, and can be far smaller.", "The remaining notes are on the crystal's structure and ground state.", "In a crystal of molecules, the gap in r²SCAN+rVV10 was typically 35 to 45% narrower than by G₀W₀ in our tests."], "caution": "Some of these results are doubtful; see the notes after them.", "values": {"sites": {"C1": {"Vzz_1e21_V_per_m2": 2.91, "asymmetry": 0.32}, "C2": {"Vzz_1e21_V_per_m2": 3.29, "asymmetry": 0.13}, "C3": {"Vzz_1e21_V_per_m2": 3.26, "asymmetry": 0.26}, "C4": {"Vzz_1e21_V_per_m2": 3.25, "asymmetry": 0.97}, "C5": {"Vzz_1e21_V_per_m2": 2.96, "asymmetry": 0.08}, "C6": {"Vzz_1e21_V_per_m2": 5.37, "asymmetry": 0.03}, "C7": {"Vzz_1e21_V_per_m2": 3.83, "asymmetry": 0.21}, "C8": {"Vzz_1e21_V_per_m2": -1.55, "asymmetry": 0.62}, "C9": {"Vzz_1e21_V_per_m2": -3.19, "asymmetry": 0.58}, "C10": {"Vzz_1e21_V_per_m2": 3.38, "asymmetry": 0.3}, "C11": {"Vzz_1e21_V_per_m2": 5.2, "asymmetry": 0.14}, "C12": {"Vzz_1e21_V_per_m2": -3.12, "asymmetry": 0.97}, "H1": {"Vzz_1e21_V_per_m2": 2.72, "asymmetry": 0.08, "isotope": "2H", "quadrupole_coupling_size_MHz": 0.188, "highest_NQR_line_MHz": 0.145}, "H2": {"Vzz_1e21_V_per_m2": 2.91, "asymmetry": 0.04, "isotope": "2H", "quadrupole_coupling_size_MHz": 0.201, "highest_NQR_line_MHz": 0.153}, "H3": {"Vzz_1e21_V_per_m2": 2.87, "asymmetry": 0.07, "isotope": "2H", "quadrupole_coupling_size_MHz": 0.198, "highest_NQR_line_MHz": 0.152}, "H4": {"Vzz_1e21_V_per_m2": 2.81, "asymmetry": 0.07, "isotope": "2H", "quadrupole_coupling_size_MHz": 0.195, "highest_NQR_line_MHz": 0.149}, "H5": {"Vzz_1e21_V_per_m2": 2.77, "asymmetry": 0.09, "isotope": "2H", "quadrupole_coupling_size_MHz": 0.191, "highest_NQR_line_MHz": 0.148}, "H6": {"Vzz_1e21_V_per_m2": 2.77, "asymmetry": 0.09, "isotope": "2H", "quadrupole_coupling_size_MHz": 0.191, "highest_NQR_line_MHz": 0.148}, "H7": {"Vzz_1e21_V_per_m2": 2.67, "asymmetry": 0.09, "isotope": "2H", "quadrupole_coupling_size_MHz": 0.184, "highest_NQR_line_MHz": 0.142}, "H8": {"Vzz_1e21_V_per_m2": 2.72, "asymmetry": 0.06, "isotope": "2H", "quadrupole_coupling_size_MHz": 0.188, "highest_NQR_line_MHz": 0.144}, "H9": {"Vzz_1e21_V_per_m2": 2.8, "asymmetry": 0.09, "isotope": "2H", "quadrupole_coupling_size_MHz": 0.193, "highest_NQR_line_MHz": 0.149}, "H10": {"Vzz_1e21_V_per_m2": 2.83, "asymmetry": 0.03, "isotope": "2H", "quadrupole_coupling_size_MHz": 0.195, "highest_NQR_line_MHz": 0.148}, "H11": {"Vzz_1e21_V_per_m2": 2.77, "asymmetry": 0.09, "isotope": "2H", "quadrupole_coupling_size_MHz": 0.192, "highest_NQR_line_MHz": 0.148}, "O1": {"Vzz_1e21_V_per_m2": 15.2, "asymmetry": 0.31, "isotope": "17O", "quadrupole_coupling_size_MHz": 9.4, "highest_NQR_line_MHz": 2.77}, "O2": {"Vzz_1e21_V_per_m2": -14.5, "asymmetry": 0.03, "isotope": "17O", "quadrupole_coupling_size_MHz": 8.98, "highest_NQR_line_MHz": 2.69}, "O3": {"Vzz_1e21_V_per_m2": -21.9, "asymmetry": 0.7, "isotope": "17O", "quadrupole_coupling_size_MHz": 13.6, "highest_NQR_line_MHz": 3.77}, "O4": {"Vzz_1e21_V_per_m2": -13.7, "asymmetry": 0.12, "isotope": "17O", "quadrupole_coupling_size_MHz": 8.51, "highest_NQR_line_MHz": 2.55}, "O5": {"Vzz_1e21_V_per_m2": 15.4, "asymmetry": 0.39, "isotope": "17O", "quadrupole_coupling_size_MHz": 9.51, "highest_NQR_line_MHz": 2.78}, "O6": {"Vzz_1e21_V_per_m2": -22.1, "asymmetry": 0.67, "isotope": "17O", "quadrupole_coupling_size_MHz": 13.7, "highest_NQR_line_MHz": 3.83}, "N": {"Vzz_1e21_V_per_m2": -2.54, "asymmetry": 0.12, "Vzz_axis": "at 62° to its shortest bond (to O)", "isotope": "14N", "quadrupole_coupling_size_MHz": 1.26, "highest_NQR_line_MHz": 0.979}}}, "structure": {"cell": {"a": 7.671, "b": 7.648, "c": 10.717, "alpha": 88.02, "beta": 85.86, "gamma": 63.14}, "sites": [["C", "2i", 0.0454, 0.2109, 0.0076], ["C", "2i", 0.0533, 0.1559, 0.8826], ["C", "2i", 0.0967, 0.7374, 0.1936], ["C", "2i", 0.1029, 0.2131, 0.2994], ["C", "2i", 0.1191, 0.6218, 0.9457], ["C", "2i", 0.1527, 0.7502, 0.5497], ["C", "2i", 0.2135, 0.0887, 0.0772], ["C", "2i", 0.2432, 0.0824, 0.1998], ["C", "2i", 0.2555, 0.5716, 0.1447], ["C", "2i", 0.2691, 0.5117, 0.022], ["C", "2i", 0.3784, 0.2114, 0.5856], ["C", "2i", 0.4332, 0.9302, 0.2407], ["H", "2i", 0.0925, 0.6726, 0.4976], ["H", "2i", 0.0911, 0.7795, 0.2894], ["H", "2i", 0.1291, 0.5709, 0.8511], ["H", "2i", 0.1796, 0.027, 0.8461], ["H", "2i", 0.1761, 0.8577, 0.4914], ["H", "2i", 0.2765, 0.1476, 0.5882], ["H", "2i", 0.2896, 0.6472, 0.588], ["H", "2i", 0.3359, 0.9803, 0.0207], ["H", "2i", 0.3156, 0.3446, 0.641], ["H", "2i", 0.3925, 0.3794, 0.9875], ["H", "2i", 0.4143, 0.2394, 0.4895], ["O", "2i", 0.0157, 0.8596, 0.6518], ["O", "2i", 0.1019, 0.3631, 0.3331], ["O", "2i", 0.4135, 0.5288, 0.326], ["O", "2i", 0.4347, 0.1821, 0.8291], ["O", "2i", 0.4405, 0.9295, 0.365], ["O", "2i", 0.4708, 0.7109, 0.8065], ["N", "2i", 0.41, 0.4551, 0.2267]], "relaxed_in": "r²SCAN+rVV10", "starting_structure": "a measured one from the Crystallography Open Database"}, "ground_state": {"method": "r²SCAN+rVV10", "program": "dft", "energy_above_hull_meV_per_atom": 356, "magnetic_order": "none"}, "notes_on_the_results": {"notes": ["By Löwdin's projections, N's p orbital along the axis of Vzz holds 1.13 electrons, and the two across it 1.05 each on average. These counts move charge from anions to cations, so they compare only between sites with like neighbours, and to about 0.03 electron. In our tests an imbalance of under 0.2 electron followed the gradient poorly.", "Where the asymmetry is near 1, Vzz's sign and axis say little."]}, "run_times": {"this_property": ["r²SCAN+rVV10 single point with electric field gradients (60 atoms, 75 k-points): 22 s on 16 vCPUs (AMD EPYC).", "r²SCAN+rVV10 single point (60 atoms, 75 k-points): 30 s on 16 vCPUs (AMD EPYC).", "Together these used 14 vCPU-minutes."]}}